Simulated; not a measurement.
{"series": "dissociative adsorption, as the crystal changes (reaction: GaCl₃(g) → GaCl₂* + Cl*; face: (111)A-2×2; cover of the other sites: none; site: two bonded surface atoms)", "what_changes": "the crystal", "about": "These values are gathered from the members' own records, and the series may have further members that aren't given here. A pair of members is compared in the methods that have both. The methods disagree on it if two put it in opposite orders, each by more than any stated margin, and it's otherwise too close to tell if one is within that margin. Signs are counted likewise. A percentage is null where the mean size is within the margin. Agreement between methods doesn't show that they're right.", "quantities": [{"quantity": "the barrier from the lowest earlier minimum on the surface to the saddle, in eV", "methods_and_checks": ["Plane-wave PAW DFT on slabs in the DFT code, with no zero-point terms. A learned potential proposed the structures, r²SCAN+rVV10 converged them, and any other method is a single point on those. This sort of step missed our check against measurements. Against 3 measured activation energies of hydrides' and HCl's sticking on Si(001) and Ge(001), with zero-point terms added and the lowest of our mechanisms for each, r²SCAN+rVV10 was off by 0.33 eV on average (98% of their mean size), and too low in each. On the same structures the error was 0.26 eV (77%) in HSE06-D3(BJ), 0.21 eV (62%) in rev-vdW-DF2, 0.19 eV (57%) in RPBE. An apparent activation energy of sticking is only a rough measure of the saddle's energy from the gas. RPBE has no dispersion term, so can put a state that dispersion binds, as it does a large adsorbed molecule, far too high. The methods' agreement is therefore also counted without it."], "members": [{"member": "GaAs, at two bonded surface atoms (bare Ga and bare As)", "note": "Its own record lists a doubt. In its lowest product a fragment is also bonded to a further atom of the surface, and other members may have missed such a form. Its reaction energy is for the product in which GaCl₂ goes to the Ga atom and Cl to the As atom, and its other values are for a path on which GaCl₂ goes to the As atom and Cl to the Ga atom.", "r²SCAN+rVV10": 0.12, "HSE06-D3(BJ)": 0.09, "rev-vdW-DF2": 0.13, "RPBE": 0.19, "ωB97M-V": 0.16}, {"member": "InP, at two bonded surface atoms (bare In and bare P)", "note": "Its own record lists a doubt. Its reaction energy is for the product in which GaCl₂ goes to the In atom and Cl to the P atom, and its other values are for a path on which GaCl₂ goes to the P atom and Cl to the In atom.", "r²SCAN+rVV10": 0.13, "HSE06-D3(BJ)": 0.11, "rev-vdW-DF2": 0.11, "RPBE": 0.2, "ωB97M-V": 0.2}], "agreement": {"margin": 0.03, "all methods but RPBE": {"on_each_member's_sign": {"agree": 2, "disagree": 0}, "on_each_pair's_order": {"agree": 0, "disagree": 0, "too_close_to_tell": 1}}, "all methods": {"on_each_member's_sign": {"agree": 2, "disagree": 0}, "on_each_pair's_order": {"agree": 0, "disagree": 0, "too_close_to_tell": 1}}, "HSE06-D3(BJ) against r²SCAN+rVV10": {"on_each_member's_sign": {"agree": 2, "disagree": 0}, "on_each_pair's_order": {"agree": 0, "disagree": 0, "too_close_to_tell": 1}, "mean_difference": -0.025, "mean_absolute_difference_as_percent_of_the_mean_size": 20.0, "mean_absolute_difference_in_changes_between_members_as_percent_of_their_mean_size": null}, "rev-vdW-DF2 against r²SCAN+rVV10": {"on_each_member's_sign": {"agree": 2, "disagree": 0}, "on_each_pair's_order": {"agree": 0, "disagree": 0, "too_close_to_tell": 1}, "mean_difference": -0.005, "mean_absolute_difference_as_percent_of_the_mean_size": 12.0, "mean_absolute_difference_in_changes_between_members_as_percent_of_their_mean_size": null}, "ωB97M-V against r²SCAN+rVV10": {"on_each_member's_sign": {"agree": 2, "disagree": 0}, "on_each_pair's_order": {"agree": 0, "disagree": 0, "too_close_to_tell": 1}, "mean_difference": 0.055, "mean_absolute_difference_as_percent_of_the_mean_size": 44.0, "mean_absolute_difference_in_changes_between_members_as_percent_of_their_mean_size": null}, "RPBE against r²SCAN+rVV10": {"on_each_member's_sign": {"agree": 2, "disagree": 0}, "on_each_pair's_order": {"agree": 0, "disagree": 0, "too_close_to_tell": 1}, "mean_difference": 0.07, "mean_absolute_difference_as_percent_of_the_mean_size": 56.0, "mean_absolute_difference_in_changes_between_members_as_percent_of_their_mean_size": null}}}, {"quantity": "the largest rise on the whole way from the reactants to the products, any desorption included, in eV", "methods_and_checks": ["Plane-wave PAW DFT on slabs in the DFT code, with no zero-point terms. A learned potential proposed the structures, r²SCAN+rVV10 converged them, and any other method is a single point on those. This sort of step missed our check against measurements. Against 3 measured activation energies of hydrides' and HCl's sticking on Si(001) and Ge(001), with zero-point terms added and the lowest of our mechanisms for each, r²SCAN+rVV10 was off by 0.33 eV on average (98% of their mean size), and too low in each. On the same structures the error was 0.26 eV (77%) in HSE06-D3(BJ), 0.21 eV (62%) in rev-vdW-DF2, 0.19 eV (57%) in RPBE. An apparent activation energy of sticking is only a rough measure of the saddle's energy from the gas. RPBE has no dispersion term, so can put a state that dispersion binds, as it does a large adsorbed molecule, far too high. The methods' agreement is therefore also counted without it."], "members": [{"member": "GaAs, at two bonded surface atoms (bare Ga and bare As)", "note": "Its own record lists a doubt. In its lowest product a fragment is also bonded to a further atom of the surface, and other members may have missed such a form. Its reaction energy is for the product in which GaCl₂ goes to the Ga atom and Cl to the As atom, and its other values are for a path on which GaCl₂ goes to the As atom and Cl to the Ga atom.", "r²SCAN+rVV10": 0.12, "HSE06-D3(BJ)": 0.09, "rev-vdW-DF2": 0.13, "RPBE": 0.19, "ωB97M-V": 0.16}, {"member": "InP, at two bonded surface atoms (bare In and bare P)", "note": "Its own record lists a doubt. Its reaction energy is for the product in which GaCl₂ goes to the In atom and Cl to the P atom, and its other values are for a path on which GaCl₂ goes to the P atom and Cl to the In atom.", "r²SCAN+rVV10": 0.13, "HSE06-D3(BJ)": 0.11, "rev-vdW-DF2": 0.11, "RPBE": 0.2, "ωB97M-V": 0.2}], "agreement": {"margin": 0.03, "all methods but RPBE": {"on_each_member's_sign": {"agree": 2, "disagree": 0}, "on_each_pair's_order": {"agree": 0, "disagree": 0, "too_close_to_tell": 1}}, "all methods": {"on_each_member's_sign": {"agree": 2, "disagree": 0}, "on_each_pair's_order": {"agree": 0, "disagree": 0, "too_close_to_tell": 1}}, "HSE06-D3(BJ) against r²SCAN+rVV10": {"on_each_member's_sign": {"agree": 2, "disagree": 0}, "on_each_pair's_order": {"agree": 0, "disagree": 0, "too_close_to_tell": 1}, "mean_difference": -0.025, "mean_absolute_difference_as_percent_of_the_mean_size": 20.0, "mean_absolute_difference_in_changes_between_members_as_percent_of_their_mean_size": null}, "rev-vdW-DF2 against r²SCAN+rVV10": {"on_each_member's_sign": {"agree": 2, "disagree": 0}, "on_each_pair's_order": {"agree": 0, "disagree": 0, "too_close_to_tell": 1}, "mean_difference": -0.005, "mean_absolute_difference_as_percent_of_the_mean_size": 12.0, "mean_absolute_difference_in_changes_between_members_as_percent_of_their_mean_size": null}, "ωB97M-V against r²SCAN+rVV10": {"on_each_member's_sign": {"agree": 2, "disagree": 0}, "on_each_pair's_order": {"agree": 0, "disagree": 0, "too_close_to_tell": 1}, "mean_difference": 0.055, "mean_absolute_difference_as_percent_of_the_mean_size": 44.0, "mean_absolute_difference_in_changes_between_members_as_percent_of_their_mean_size": null}, "RPBE against r²SCAN+rVV10": {"on_each_member's_sign": {"agree": 2, "disagree": 0}, "on_each_pair's_order": {"agree": 0, "disagree": 0, "too_close_to_tell": 1}, "mean_difference": 0.07, "mean_absolute_difference_as_percent_of_the_mean_size": 56.0, "mean_absolute_difference_in_changes_between_members_as_percent_of_their_mean_size": null}}}, {"quantity": "the saddle's energy from the gas, in eV", "methods_and_checks": ["Plane-wave PAW DFT on slabs in the DFT code, with no zero-point terms. A learned potential proposed the structures, r²SCAN+rVV10 converged them, and any other method is a single point on those. This sort of step missed our check against measurements. Against 3 measured activation energies of hydrides' and HCl's sticking on Si(001) and Ge(001), with zero-point terms added and the lowest of our mechanisms for each, r²SCAN+rVV10 was off by 0.33 eV on average (98% of their mean size), and too low in each. On the same structures the error was 0.26 eV (77%) in HSE06-D3(BJ), 0.21 eV (62%) in rev-vdW-DF2, 0.19 eV (57%) in RPBE. An apparent activation energy of sticking is only a rough measure of the saddle's energy from the gas. RPBE has no dispersion term, so can put a state that dispersion binds, as it does a large adsorbed molecule, far too high. The methods' agreement is therefore also counted without it."], "members": [{"member": "GaAs, at two bonded surface atoms (bare Ga and bare As)", "note": "Its own record lists a doubt. In its lowest product a fragment is also bonded to a further atom of the surface, and other members may have missed such a form. Its reaction energy is for the product in which GaCl₂ goes to the Ga atom and Cl to the As atom, and its other values are for a path on which GaCl₂ goes to the As atom and Cl to the Ga atom.", "r²SCAN+rVV10": -1.7, "HSE06-D3(BJ)": -1.93, "rev-vdW-DF2": -1.39, "RPBE": -0.41, "ωB97M-V": -1.66}, {"member": "InP, at two bonded surface atoms (bare In and bare P)", "note": "Its own record lists a doubt. Its reaction energy is for the product in which GaCl₂ goes to the In atom and Cl to the P atom, and its other values are for a path on which GaCl₂ goes to the P atom and Cl to the In atom.", "r²SCAN+rVV10": -2.06, "HSE06-D3(BJ)": -2.25, "rev-vdW-DF2": -1.76, "RPBE": -0.8, "ωB97M-V": -2.0}], "agreement": {"margin": 0.03, "all methods but RPBE": {"on_each_member's_sign": {"agree": 2, "disagree": 0}, "on_each_pair's_order": {"agree": 1, "disagree": 0}}, "all methods": {"on_each_member's_sign": {"agree": 2, "disagree": 0}, "on_each_pair's_order": {"agree": 1, "disagree": 0}}, "HSE06-D3(BJ) against r²SCAN+rVV10": {"on_each_member's_sign": {"agree": 2, "disagree": 0}, "on_each_pair's_order": {"agree": 1, "disagree": 0}, "mean_difference": -0.21, "mean_absolute_difference_as_percent_of_the_mean_size": 11.2, "mean_absolute_difference_in_changes_between_members_as_percent_of_their_mean_size": 11.1}, "rev-vdW-DF2 against r²SCAN+rVV10": {"on_each_member's_sign": {"agree": 2, "disagree": 0}, "on_each_pair's_order": {"agree": 1, "disagree": 0}, "mean_difference": 0.305, "mean_absolute_difference_as_percent_of_the_mean_size": 16.2, "mean_absolute_difference_in_changes_between_members_as_percent_of_their_mean_size": 2.8}, "ωB97M-V against r²SCAN+rVV10": {"on_each_member's_sign": {"agree": 2, "disagree": 0}, "on_each_pair's_order": {"agree": 1, "disagree": 0}, "mean_difference": 0.05, "mean_absolute_difference_as_percent_of_the_mean_size": 2.7, "mean_absolute_difference_in_changes_between_members_as_percent_of_their_mean_size": 5.6}, "RPBE against r²SCAN+rVV10": {"on_each_member's_sign": {"agree": 2, "disagree": 0}, "on_each_pair's_order": {"agree": 1, "disagree": 0}, "mean_difference": 1.27, "mean_absolute_difference_as_percent_of_the_mean_size": 67.8, "mean_absolute_difference_in_changes_between_members_as_percent_of_their_mean_size": 8.3}}}, {"quantity": "the adsorption energy, in eV", "methods_and_checks": ["Plane-wave PAW DFT on slabs in the DFT code, with no zero-point terms. A learned potential proposed the structures, r²SCAN+rVV10 converged them, and any other method is a single point on those. This sort of step missed our check against measurements. Against 3 measured activation energies of hydrides' and HCl's sticking on Si(001) and Ge(001), with zero-point terms added and the lowest of our mechanisms for each, r²SCAN+rVV10 was off by 0.33 eV on average (98% of their mean size), and too low in each. On the same structures the error was 0.26 eV (77%) in HSE06-D3(BJ), 0.21 eV (62%) in rev-vdW-DF2, 0.19 eV (57%) in RPBE. An apparent activation energy of sticking is only a rough measure of the saddle's energy from the gas. RPBE has no dispersion term, so can put a state that dispersion binds, as it does a large adsorbed molecule, far too high. The methods' agreement is therefore also counted without it."], "members": [{"member": "GaAs, at two bonded surface atoms (bare Ga and bare As)", "note": "Its own record lists a doubt. In its lowest product a fragment is also bonded to a further atom of the surface, and other members may have missed such a form. Its reaction energy is for the product in which GaCl₂ goes to the Ga atom and Cl to the As atom, and its other values are for a path on which GaCl₂ goes to the As atom and Cl to the Ga atom.", "r²SCAN+rVV10": -1.82, "HSE06-D3(BJ)": -2.02, "rev-vdW-DF2": -1.52, "RPBE": -0.6, "ωB97M-V": -1.82}, {"member": "InP, at two bonded surface atoms (bare In and bare P)", "note": "Its own record lists a doubt. Its reaction energy is for the product in which GaCl₂ goes to the In atom and Cl to the P atom, and its other values are for a path on which GaCl₂ goes to the P atom and Cl to the In atom.", "r²SCAN+rVV10": -2.19, "HSE06-D3(BJ)": -2.36, "rev-vdW-DF2": -1.87, "RPBE": -1.0, "ωB97M-V": -2.2}], "agreement": {"margin": 0.03, "all methods but RPBE": {"on_each_member's_sign": {"agree": 2, "disagree": 0}, "on_each_pair's_order": {"agree": 1, "disagree": 0}}, "all methods": {"on_each_member's_sign": {"agree": 2, "disagree": 0}, "on_each_pair's_order": {"agree": 1, "disagree": 0}}, "HSE06-D3(BJ) against r²SCAN+rVV10": {"on_each_member's_sign": {"agree": 2, "disagree": 0}, "on_each_pair's_order": {"agree": 1, "disagree": 0}, "mean_difference": -0.185, "mean_absolute_difference_as_percent_of_the_mean_size": 9.2, "mean_absolute_difference_in_changes_between_members_as_percent_of_their_mean_size": 8.1}, "rev-vdW-DF2 against r²SCAN+rVV10": {"on_each_member's_sign": {"agree": 2, "disagree": 0}, "on_each_pair's_order": {"agree": 1, "disagree": 0}, "mean_difference": 0.31, "mean_absolute_difference_as_percent_of_the_mean_size": 15.5, "mean_absolute_difference_in_changes_between_members_as_percent_of_their_mean_size": 5.4}, "ωB97M-V against r²SCAN+rVV10": {"on_each_member's_sign": {"agree": 2, "disagree": 0}, "on_each_pair's_order": {"agree": 1, "disagree": 0}, "mean_difference": -0.005, "mean_absolute_difference_as_percent_of_the_mean_size": 0.2, "mean_absolute_difference_in_changes_between_members_as_percent_of_their_mean_size": 2.7}, "RPBE against r²SCAN+rVV10": {"on_each_member's_sign": {"agree": 2, "disagree": 0}, "on_each_pair's_order": {"agree": 1, "disagree": 0}, "mean_difference": 1.21, "mean_absolute_difference_as_percent_of_the_mean_size": 60.1, "mean_absolute_difference_in_changes_between_members_as_percent_of_their_mean_size": 8.1}}}]}